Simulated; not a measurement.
{"formula": "Ba(ClO4)2", "space_group": "Fddd", "property": "band gap", "method": {"name": "HSE06, without phonons or spin–orbit coupling, but for the values that name the coupling", "program": "dft"}, "structure": {"origin_choice": 2, "cell": {"a": 7.28, "b": 11.703, "c": 14.398}, "sites": [["Ba", "8a", 0.125, 0.125, 0.125], ["Cl", "16f", 0.125, 0.4283, 0.125], ["O", "32h", 0.0318, 0.2478, 0.8557], ["O", "32h", 0.0877, 0.3534, 0.2042]], "relaxed_in": "r²SCAN", "starting_structure": "a measured one from the Crystallography Open Database"}, "values": {"band_gap_eV": 8.01, "gap_type": "direct", "valence_top_at": "Γ", "conduction_bottom_at": "Γ", "least_direct_gap_eV": 8.01, "band_gap_with_spin_orbit_eV": 8.02}, "ground_state": {"method": "r²SCAN", "program": "dft", "energy_above_hull_meV_per_atom": 81, "band_gap_eV": 6.71, "magnetic_order": "none"}, "notes_on_the_results": {"notes": ["The gap with spin–orbit coupling is HSE06's, plus the 0.01 eV that the coupling adds to the gap in r²SCAN on this structure."], "on_the_method": {"known_error": "In our tests on 19 crystals other than halides to which it gave over 6 eV, HSE06 missed the measured gap, mostly an edge of absorption, by 0.65 eV on average, and was usually too narrow."}}, "run_times": {"this_property": ["HSE06 single point with band energies (22 atoms, 3×3×3 k-mesh, bands at 5 k-points): 26 s on 16 vCPUs (AMD EPYC).", "r²SCAN+SOC single point with band energies (22 atoms, 32 k-points, with a search for the band edges over many further k-points): 23 s on 16 vCPUs (AMD EPYC).", "Together these used 13 vCPU-minutes.", "Of these, the runs added for a study of the band edges with spin–orbit coupling (methods run: r²SCAN+SOC) used 6.1 vCPU-minutes.", "A calculation may also rest on runs that weren't added for it."]}}